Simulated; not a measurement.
{"formula": "Zr3TaN4", "space_group": "R-3m", "property": "relaxed structure and formation energy", "method": {"name": "r²SCAN", "program": "dft", "known_error": "On compounds other than oxides and halides in our tests, it missed measured formation enthalpies by 0.06 eV per atom and volumes by 1.6% on average. Its competing phases and elements may have used any of our builds. Put on one zero, their energies agreed within 0.13 meV per atom in nine of ten, but about one magnetic run in fifty ended in another state."}, "notes": ["A learned potential took the relaxation's first steps, and DFT finished it. No distortion of lower symmetry was looked for, except any that an order of spins or orbitals brings, so the crystal may be unstable against one.", "The values with spin–orbit coupling rest on a further run, with no atom moved. All the others leave it out.", "The hull is built from a list of measured and predicted phases of these elements, in the same method. Most of those were relaxed by a learned potential and then loosely by DFT, which in a few left the potential's cell as it was.", "In our tests the cohesive energies of 22 transition metals missed by 0.4 eV per atom on average, and a compound carries its elements' errors in proportion.", "The states at the Fermi level are averaged over about 0.1 eV.", "A label such as Zr1 counts that element's sites, in the structure's order.", "The formation energy is relative to ω-Zr (lower in r²SCAN than its usual form), bcc Ta and N₂ molecules.", "Our list of phases has no other structure of this formula, so none was compared."], "values": {"formation_energy_eV_per_atom": -1.706, "energy_above_hull_meV_per_atom": 98, "cohesive_energy_eV_per_atom": 7.23, "band_gap_eV": 0.0, "states_at_fermi_level_per_eV_per_atom": 0.34, "unenhanced_sommerfeld_coefficient_mJ_per_K2_per_mol_of_atoms": 0.81, "density_g_per_cm3": 9.1, "volume_Å3_per_atom": 11.65, "magnetic_order": "none", "formation_energy_with_spin_orbit_eV_per_atom": -1.703, "band_gap_with_spin_orbit_eV": 0.0, "states_at_fermi_level_with_spin_orbit_per_eV_per_atom": 0.34, "dimensions_of_bonding": 3, "is_polar": false, "nearest_neighbours_Å": {"Ta–N": 2.21, "Zr–N": 2.28}, "neighbours": {"Zr1": "6 N at 2.29 Å and 12 Zr (6 at 3.21 and 6 at 3.25 Å) [ZrN₆ octahedron]", "Zr2": "6 N (3 at 2.28 and 3 at 2.30 Å), 3 Ta at 3.16 Å and 9 Zr (6 at 3.21 and 3 at 3.25 Å) [ZrN₆ octahedron]", "Ta": "6 N at 2.21 Å, 6 Zr at 3.16 Å and 6 Ta at 3.21 Å [TaN₆ octahedron, angles 87 to 93°]", "N1": "3 Ta at 2.21 Å and 3 Zr at 2.30 Å", "N2": "6 Zr (3 at 2.28 and 3 at 2.29 Å)"}, "lowest_mixture_of_other_formulas": [{"formula": "ZrN", "space_group": "P6_3/mmc", "share_of_atoms": 0.75, "formation_energy_eV_per_atom": -1.953, "structure_is_from": "our own calculations"}, {"formula": "TaN", "space_group": "P-62m", "share_of_atoms": 0.25, "formation_energy_eV_per_atom": -1.359, "structure_is_from": "the Materials Project"}], "energy_above_that_mixture_meV_per_atom": 98}, "structure": {"cell": {"a": 3.21, "c": 31.351}, "sites": [["Zr", "3a", 0, 0, 0], ["Zr", "6c", 0, 0, 0.2483], ["Ta", "3b", 0, 0, 0.5], ["N", "6c", 0, 0, 0.1284], ["N", "6c", 0, 0, 0.3761]], "relaxed_in": "r²SCAN", "before_relaxation": {"source": "a calculated one from the Alexandria database", "space_group": "R-3m", "cell": {"a": 3.229, "c": 31.589}, "sites": [["Zr", "3a", 0, 0, 0], ["Zr", "6c", 0, 0, 0.2483], ["Ta", "3b", 0, 0, 0.5], ["N", "6c", 0, 0, 0.1284], ["N", "6c", 0, 0, 0.376]]}}, "notes_on_the_results": {"notes": ["Through its 6 N, Zr1 shares edges with 12 Zr, and corners with 6 Zr (Zr–N–Zr 180°). Through its 6 N, Zr2 shares edges with 9 Zr and 3 Ta, and corners with 3 Zr (Zr–N–Zr 180°) and 3 Ta. Through its 6 N, Ta shares edges with 6 Zr and 6 Ta, and corners with 6 Zr.", "The ZrN in the mixture lies 16 meV per atom below a measured form, which is in space group Fm-3m (COD 1538058).", "No lower state came from starting with parallel spins."]}, "run_times": {"relaxation_and_ground_state": ["The learned potential PET-MAD, first guess at the structure, which DFT may not use (8 atoms): 10 s on 4 vCPUs (Intel Xeon).", "r²SCAN single point, 5 runs (8 atoms): from 6 s (432 k-points, light settings) to 29 s (432 k-points, spin-polarised, light settings) on 4 vCPUs, summing to 56 s.", "r²SCAN relaxation, 2 runs (8 atoms): 7 s (432 k-points, 6 steps) and 11 s (1,024 k-points, 4 steps) on 4 vCPUs.", "r²SCAN single point with band energies (8 atoms, 432 k-points, bands at 208 k-points): 9 s on 4 vCPUs (Intel Xeon 6975P-C).", "r²SCAN single point with density of states (8 atoms, 256 k-points, 2,048-point k-mesh for the density of states): 5 s on 4 vCPUs (AMD EPYC 9R45).", "r²SCAN+SOC single point with density of states (8 atoms, 256 k-points, 2,048-point k-mesh for the density of states): 3 s on one H100 GPU.", "Together these used 6.5 vCPU-minutes and 3 s of an H100."]}}